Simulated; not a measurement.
{"material": "amorphous Ti₈₂La₁₈ oxide", "nominal_atomic_percent": {"La": 6.19, "O": 65.64, "Ti": 28.18}, "how_its_cells_were_made": "The learned potential PET-MAD-S 1.6 cooled 6 melts of about 99 atoms (starting temperature 2700 to 3200 K) at 60 to 71 K/ps, with its pressure corrected to DFT's, to 45% of their starting temperature, and then to 300 K in a few ps. VASP, in r²SCAN+rVV10 without spin, then relaxed each glass's atoms and volume at 0 K. Springs kept the hot anions from pairing. So fast a quench leaves more disorder than a real glass has, and the composition may really crystallise or unmix.", "cell": "Number 1 of 6. One cell's values scatter about the glass's.", "atoms_in_the_cell": {"La": 6, "O": 65, "Ti": 28}, "structure": {"method": "A learned potential's quench, last relaxed in r²SCAN+rVV10 by our DFT code.", "cubic_cell_side_angstrom": 10.602, "positions_angstrom": {"La": [[10.36, 10.3, 6.06], [9.59, 10.6, 9.93], [6.25, 1.77, 6.8], [2.02, 2.99, 4.74], [7.31, 6.21, 1.0], [2.76, 1.82, 8.48]], "O": [[8.45, 2.93, 3.13], [3.17, 5.05, 7.97], [2.64, 10.21, 9.68], [4.96, 5.78, 9.69], [8.31, 3.42, 6.6], [1.96, 7.05, 7.03], [9.52, 5.27, 0.71], [0.94, 2.21, 9.88], [8.92, 9.63, 3.88], [1.93, 1.2, 6.25], [9.29, 2.21, 0.66], [1.79, 9.6, 7.18], [3.01, 7.34, 10.13], [7.6, 0.2, 0.93], [6.82, 7.7, 9.45], [6.2, 1.66, 2.91], [0.94, 7.2, 4.51], [5.65, 4.5, 1.26], [10.25, 2.37, 5.32], [10.33, 5.58, 6.47], [5.14, 9.67, 10.29], [9.13, 8.01, 0.44], [4.89, 7.46, 1.15], [5.95, 4.05, 7.9], [1.13, 5.46, 9.44], [7.4, 6.14, 6.98], [9.13, 6.41, 8.82], [4.94, 6.59, 6.06], [3.42, 8.63, 5.27], [4.66, 9.91, 2.43], [8.94, 7.97, 5.79], [10.3, 10.01, 1.67], [3.49, 6.92, 3.23], [3.72, 3.58, 10.02], [5.94, 6.16, 3.32], [1.22, 3.54, 7.19], [7.42, 0.54, 8.83], [1.39, 10.17, 4.29], [0.65, 8.3, 9.45], [7.12, 8.4, 2.2], [2.89, 5.1, 5.36], [5.95, 8.69, 4.6], [7.82, 0.3, 5.82], [9.55, 3.79, 8.79], [8.27, 5.41, 4.64], [0.84, 3.9, 1.54], [10.55, 4.7, 3.95], [7.3, 4.69, 9.8], [9.41, 7.03, 2.94], [0.96, 6.78, 1.31], [9.19, 9.13, 8.08], [6.72, 8.74, 6.93], [4.56, 10.46, 6.6], [3.16, 5.34, 1.23], [6.67, 2.45, 0.25], [2.35, 0.95, 1.94], [3.7, 1.08, 4.31], [5.2, 1.83, 8.92], [2.39, 9.03, 1.59], [3.9, 3.38, 3.07], [4.19, 8.26, 8.16], [3.96, 2.89, 6.49], [10.12, 1.17, 7.85], [4.48, 1.28, 0.78], [5.85, 4.24, 5.28]], "Ti": [[5.38, 8.34, 2.8], [6.22, 0.66, 10.09], [2.6, 6.95, 5.14], [3.16, 5.31, 9.86], [10.33, 6.93, 10.18], [7.67, 1.87, 1.66], [10.46, 3.39, 10.58], [4.95, 8.56, 6.48], [5.04, 7.73, 9.79], [9.07, 3.64, 4.59], [8.06, 7.79, 7.95], [3.62, 10.3, 0.69], [1.26, 5.42, 7.57], [2.79, 7.18, 1.49], [4.46, 1.58, 2.69], [5.61, 3.71, 9.81], [8.97, 8.7, 2.3], [6.48, 5.85, 5.12], [2.99, 10.52, 5.53], [7.96, 4.78, 8.1], [0.06, 5.37, 2.15], [4.41, 4.6, 6.64], [7.61, 9.29, 5.18], [1.32, 10.23, 2.49], [2.25, 8.66, 8.58], [9.84, 6.53, 4.98], [10.08, 2.83, 7.27], [4.53, 5.02, 2.5]]}}, "density": {"method": "The volume that VASP's r²SCAN+rVV10 gave after the learned potential's quench.", "known_error": "It was 4% from the measured density (root mean square) in 45 oxide glasses and dense films.", "g_per_cm3": 4.48}, "thermal_conductivity": {"method": "Calculated by the harmonic theory of Allen and Feldman, in r²SCAN+rVV10 without spin, by our plane-wave PAW DFT code. That relaxed the cell's atoms again at its volume, to 0.003 eV/Å, and found its force constants by perturbation theory, at 500 eV and Γ. They were interpolated to 4×4×4 wavevectors, with the long-ranged forces of the Born charges. A mode's diffusivity sums its couplings to the others by the heat flux, and we gave that sum's delta function a Gaussian's standard deviation of 1.2 meV, which is four spacings of the lower half of the modes. The modes have Bose–Einstein statistics, and the structure is frozen at every temperature. Anharmonicity, the long free paths of sound waves, any electrons' heat and a film's interfaces are left out.", "known_error": "It usually reads low, and it failed its check on films. For about 55 bulk oxide glasses at room temperature, it gave a median 0.8 of the measured value, and 0.65 to 1.1 for eight in ten. About a quarter of those were measured as diffusivities, which we multiplied by our own heat capacities. For 19 oxide and nitride films the median was 0.8 too, but that range was 0.5 to 1.6, and it predicted the changes between one laboratory's films no better than assuming none. In–Zn and In–Ga–Zn oxides read 0.45 to 0.75, and no oxide of Hf or Zr could be checked. Other temperatures are nearly unchecked, and the cold values can be much lower still, as Si₃N₄'s was at 100 K.", "at_300_k_w_per_m_k": 1.01, "along_x_y_and_z_at_300_k_w_per_m_k": [1.07, 0.845, 1.12], "by_temperature_w_per_m_k": {"100 K": 0.457, "150 K": 0.667, "200 K": 0.821, "250 K": 0.931, "300 K": 1.01, "400 K": 1.11, "500 K": 1.17, "600 K": 1.2}}, "dielectric_response": {"method": "Perturbation theory in r²SCAN+rVV10 by our DFT code, on a shifted 2×2×2 mesh, with the ions' part from the harmonic modes at Γ. One soft mode can dominate that part in a cell.", "known_error": "These weren't themselves checked against measurements. In 356 oxide cells both constants were a median 2% above those of a method in VASP, whose static constant erred by about 25% against measured oxides. That one was 1.6 to 1.8 times too high for five of nine films with much La or Zr, and only 0.4 to 0.6 of the four highest measured constants, those of Nb₂O₅, SrTa₂O₆, LaLuO₃ and a bismuth borate.", "electronic_dielectric_constant": 5.18, "static_dielectric_constant": 32.8, "mean_born_charges_e": {"La": 4.56, "O": -2.6, "Ti": 5.06}}, "run_times": ["r²SCAN+rVV10 relaxation, perturbation theory with a field and Allen–Feldman sums in our DFT code (99 atoms): 495 s on 16 vCPUs (AMD EPYC)."]}